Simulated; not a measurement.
{"formula": "CmIr2", "space_group": "Fd-3m", "property": "orbital make-up of the electronic states", "method": {"name": "r²SCAN, with Löwdin's projections of the states", "program": "our DFT code", "known_error": "In our tests on 61 crystals, our DFT code and VASP agreed within 0.05 eV on a centre and 1 point on a share nine times in ten, but another choice of orbitals often changes a share by 10 to 60% of itself, and typically moves a centre by 0.1 eV, or by 0.3 for an early metal's d and 0.7 for a metal's p."}, "notes": ["Our DFT code projects the states on free atoms' orbitals, made orthogonal by Löwdin's method, and our own script averages over energy, so counts and shares are approximate.", "A shell's centre is the mean energy of the middle 80% of its filled states, over all its element's atoms, and its marks are the means around their 10% and 90% points. Its count includes its share of the bonds, so a formally empty shell has one too.", "Energies are from the Fermi level, and states are counted down to −12 eV, or −17 for Cm 6d. A shell may have gaps between its marks, so its centre is a mean and needn't be a level. Weight in a distant band can pull a mark far out, and the centre too.", "In reality the 5f states of Cm are much changed by spin–orbit coupling and by correlation, which are left out, so their figures are only a rough guide.", "Densities of states are of both spins, and are converged to about 5%, except beside narrow peaks and in dips. Those at the Fermi level are averaged over about 0.1 eV, so beside a steep edge they take in its tail.", "The rest of the states lies in shells that aren't named, such as most elements' outer s, or in no orbital, as between the atoms. Most metals' empty p shells aren't projected on, so their neighbours' counts and shares take in part of that weight.", "The d shell of Cm is wide enough to take in part of the neighbours' states, so its weight in the filled states and at the Fermi level can be too high.", "These states are calculated without spin–orbit coupling, which would split Ir 5d.", "The remaining notes are on the crystal's structure and ground state.", "Nearly all the compounds of Cm from which the hull is built are copies of like elements' compounds, so a missing competing phase is likelier than usual.", "r²SCAN can choose the wrong magnetic order in a metal."], "caution": "The crystal's structure or ground state is in some doubt; see the notes after the results.", "structure": {"origin_choice": 2, "cell": {"a": 7.591}, "sites": [["Cm", "8a", 0.125, 0.125, 0.125], ["Ir", "16d", 0.5, 0.5, 0.5]], "relaxed_in": "r²SCAN", "starting_structure": "a measured one from the Crystallography Open Database"}, "values": {"filled_shells": {"Cm 6d": {"electrons_per_atom": 2.3, "centre_eV": -3.19, "lower_mark_eV": -5.7, "upper_mark_eV": -0.8}, "Cm 5f": {"electrons_per_atom": 7.1, "centre_eV": -3.14, "lower_mark_eV": -3.8, "upper_mark_eV": -2.5}, "Ir 5d": {"electrons_per_atom": 7.9, "centre_eV": -2.93, "lower_mark_eV": -5.3, "upper_mark_eV": -0.7}}, "states_at_the_fermi_level_per_eV_per_atom": 0.45, "mean_states_per_eV_per_atom_in_ranges_from_the_fermi_level": {"−1.5 to 0 eV": 1.11, "−0.3 to 0 eV": 0.94, "0 to 0.3 eV": 0.41, "0 to 1.5 eV": 0.64}, "shares_at_the_fermi_level_percent": {"Ir 5d": 72, "Cm 6d": 18, "Cm 5f": 3, "the rest": 7}, "states_at_the_fermi_level_per_eV_per_atom_of_its_element": {"Cm 6d": 0.24, "Cm 5f": 0.045, "Ir 5d": 0.49}}, "ground_state": {"method": "r²SCAN", "program": "our DFT code", "energy_above_hull_meV_per_atom": 0, "magnetic_order": "ferromagnetic"}, "notes_on_the_results": {"notes": ["Within 1.5 eV of the Fermi level the density of states, per eV and atom and averaged over about 0.1 eV, is highest (1.67) at −1.10 eV. Within 1.5 eV of the Fermi level it is lowest (0.23) at the upper end of that range.", "The remaining notes are on the crystal's structure and ground state.", "Spin–orbit coupling takes the ground state's density of states at the Fermi level from 0.45 to 0.65 per eV per atom. So large a change may come from a sharp peak, and is then unreliable."]}, "run_times": {"this_property": ["Our DFT code, r²SCAN single point with density of states (6 atoms, 8×8×8 k-mesh, 15×15×15 k-mesh for the density of states, spin-polarised): 30 s on 4 vCPUs (AMD EPYC)."]}}